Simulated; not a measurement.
{"formula": "SrPu2S4", "space_group": "Cmcm", "property": "magnetic ordering temperature, exchange couplings and magnons", "method": {"name": "r²SCAN+rVV10 fit to collinear orders' energies, with a classical Monte Carlo", "program": "The DFT code and UppASD 6.0.2", "known_error": "Our tests had too few crystals with such spins to give its error."}, "notes": ["The couplings are from the energies of collinear orders, with the relaxed crystal held. 18 runs were made, in cells of up to 28 atoms. The k-meshes have 32 to 80 points.", "The Curie–Weiss temperature is much rougher than an ordering temperature, and can have the wrong sign where couplings compete.", "With the same couplings, quantum spins S would have mean-field and Curie–Weiss temperatures (S + 1)/S times as large as these classical ones.", "The remaining notes are on the crystal's structure and ground state.", "A partly filled 5f shell has several states in r²SCAN, and a calculation can end in one that is up to 0.1 eV per atom above the lowest, with another gap and another ranking of the magnetic orders.", "r²SCAN puts the filled 5f levels of plutonium too high and the empty ones too low, so the real gap may be much wider than r²SCAN's.", "The ground state's band edges weren't searched for again with spin–orbit coupling, so its gap with that may be too wide. The ground state's two gaps alone don't show whether spin–orbit coupling has inverted the bands.", "With spin–orbit coupling a gap in r²SCAN+rVV10 is usually too narrow, unless the bands are inverted, so it needn't be nearer the real one than the gap without.", "r²SCAN+rVV10 can choose the wrong magnetic order, or give one to a crystal that really has none."], "caution": "Some of these results are doubtful; see the notes after them.", "values": {"neel_temperature_K": null}, "structure": {"cell": {"a": 4.016, "b": 13.484, "c": 13.3}, "sites": [["Sr", "4c", 0, 0.116, 0.25], ["Pu", "8f", 0, 0.3682, 0.0682], ["S", "4a", 0, 0, 0], ["S", "4c", 0, 0.4602, 0.25], ["S", "8f", 0, 0.2675, 0.6159]], "relaxed_in": "r²SCAN+rVV10", "starting_structure": "a calculated one from the Alexandria database"}, "ground_state": {"method": "r²SCAN+rVV10", "program": "dft", "energy_above_hull_meV_per_atom": 49, "magnetic_order": "antiferromagnetic"}, "notes_on_the_results": {"notes": ["The fit is too poor for any of the figures below to be given as a value. Such a misfit comes from couplings of more than two spins, from orbitals that are filled differently in different orders, or from longer couplings than could be fitted.", "They are fitted to E = −Σ J e·e over pairs of unit vectors, so a positive J favours parallel spins. There are 7 couplings, out to 7.0 Å, which take in those of longer bonds. Of the couplings, 5 are too small to tell from none, and taken as none. The model lacks a coupling between spins two steps apart along a row of neighbours, at 8.0 Å, which no order in a merely doubled cell can show. The fit misses the energies by 9.1 meV per spin, where those energies span 55 meV per spin. The spins are Pu 5.0 μB, by the orders' net moments. Spin–orbit coupling is left out, and the functional describes the f moments of Pu badly, so what follows may be far from the truth.", "The chief couplings in meV, each with the first atom's number of such neighbours and how their spins lie: Pu–Pu +13.1 (2 at 4.02 Å, parallel), −4.9 (4 at 7.03 Å, opposed).", "All of one atom's couplings add up to: Pu +45.6 meV. In such a sum each counts as positive where it favours this order. In the model, parallel spins lie 19 meV per spin above this order, with the structure held.", "In the model this order is stable against every small turn, so no spiral, canting or other order lies lower.", "In a classical Monte Carlo (UppASD) it orders at 81 K, against 176 K in mean field. In one direction its order has next to no stiffness, since its layers or chains are hardly coupled or since couplings cancel, and a lone layer or chain of such spins never quite orders. So the Monte Carlo's figure is only an estimate: the temperature at which the order spreads across the finite sample that was simulated, or across one of its layers. Whether and where the real crystal orders would depend on its anisotropy and on quantum fluctuations, which are left out. The Curie–Weiss temperature is +26 K for these classical spins.", "Magnons, by UppASD's linear spin-wave theory without anisotropy: their band is 29 meV wide, and long waves travel at 7.9 km/s in the fastest direction. The long waves' speed in the slowest direction couldn't be settled.", "The remaining notes are on the crystal's structure and ground state.", "The ground state's moments on plutonium are the spins alone, without the orbital moments that spin–orbit coupling brings. The real moments on plutonium, and their order, may be quite different, or they may vanish.", "Against the structure on which the magnetic orders were first compared, the lowest one's relaxation strains the crystal by up to 1.6% and shifts atoms by up to 0.07 Å."]}, "run_times": {"this_property": ["r²SCAN+rVV10 single point, 18 runs (spin-polarised): from 2.0 min to 20 min (both of those: 28 atoms, 32 k-points) on 16 vCPUs, summing to 2.2 h.", "UppASD, classical Heisenberg Monte Carlo temperature scan with the model's ground state and spin waves (8 spins and 24 couplings per cell, supercells of some thousands of spins): 34 s on 16 vCPUs (AMD EPYC).", "Together these used 35 vCPU-hours."]}}